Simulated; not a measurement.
{"formula": "BaMg2Sn2", "space_group": "P4/nmm", "property": "relaxed structure and formation energy", "method": {"name": "r²SCAN", "program": "dft", "known_error": "On alloys and other crystals with few anions or none in our tests, it missed measured formation enthalpies by 0.05 eV per atom and volumes by 1.5% on average. Its competing phases and elements may have used any of our builds. Put on one zero, their energies agreed within 0.13 meV per atom in nine of ten, but about one magnetic run in fifty ended in another state."}, "notes": ["A learned potential took the relaxation's first steps, and DFT finished it. No distortion of lower symmetry was looked for, except any that an order of spins or orbitals brings, so the crystal may be unstable against one.", "The values with spin–orbit coupling rest on a further run, with no atom moved. All the others leave it out.", "The hull is built from a list of measured and predicted phases of these elements, in the same method. Most of those were relaxed by a learned potential and then loosely by DFT, which in a few left the potential's cell as it was.", "The states at the Fermi level are averaged over about 0.1 eV.", "A label such as Mg1 counts that element's sites, in the structure's order.", "A crystal with this formula and space group has been made, but this one began from another, predicted structure, and needn't have the same arrangement of atoms.", "The formation energy is relative to bcc Ba, hcp Mg and grey Sn.", "r²SCAN puts grey tin, the reference for Sn, about 0.1 eV per atom too far below white tin, the metal (against the real difference in Mehl et al., arXiv:2010.07168). So a metal's formation energy can be about 0.1 eV too high for each Sn atom, as our fit to measured intermetallics also finds, with a wide scatter. That changes its energy above the hull only where elemental Sn is a competing phase."], "values": {"formation_energy_eV_per_atom": -0.568, "energy_above_hull_meV_per_atom": 10, "cohesive_energy_eV_per_atom": 2.96, "band_gap_eV": 0.0, "states_at_fermi_level_per_eV_per_atom": 0.22, "unenhanced_sommerfeld_coefficient_mJ_per_K2_per_mol_of_atoms": 0.52, "density_g_per_cm3": 4.81, "volume_Å3_per_atom": 29.25, "magnetic_order": "none", "formation_energy_with_spin_orbit_eV_per_atom": -0.57, "band_gap_with_spin_orbit_eV": 0.0, "states_at_fermi_level_with_spin_orbit_per_eV_per_atom": 0.21, "dimensions_of_bonding": 3, "is_polar": false, "nearest_neighbours_Å": {"Mg–Sn": 2.81, "Ba–Mg": 3.73}, "neighbours": {"Ba": "8 Mg (4 at 3.73 and 4 at 3.93 Å) and 8 Sn (4 at 3.75 and 4 at 3.89 Å)", "Mg1": "4 Sn at 2.95 Å, 4 Mg at 3.47 Å and 4 Ba at 3.93 Å", "Mg2": "5 Sn (1 at 2.81 and 4 at 2.95 Å) and 4 Ba at 3.73 Å", "Sn1": "4 Mg at 2.95 Å, 4 Sn at 3.47 Å and 4 Ba at 3.89 Å [distorted cuboctahedron]", "Sn2": "5 Mg (1 at 2.81 and 4 at 2.95 Å) and 4 Ba at 3.75 Å"}, "lowest_mixture_of_other_formulas": [{"formula": "Ba2Mg3Sn4", "space_group": "C2/m", "share_of_atoms": 0.45, "formation_energy_eV_per_atom": -0.583, "structure_is_by_analogy": true}, {"formula": "BaMg4Sn3", "space_group": "P4/mmm", "share_of_atoms": 0.4, "formation_energy_eV_per_atom": -0.464, "structure_is_by_analogy": true}, {"formula": "BaMgSn", "space_group": "P4/nmm", "share_of_atoms": 0.15, "formation_energy_eV_per_atom": -0.699}], "energy_above_that_mixture_meV_per_atom": -15}, "structure": {"origin_choice": 2, "cell": {"a": 4.902, "c": 12.172}, "sites": [["Ba", "2c", 0.25, 0.25, 0.252], ["Mg", "2a", 0.75, 0.25, 0], ["Mg", "2c", 0.25, 0.25, 0.6344], ["Sn", "2b", 0.75, 0.25, 0.5], ["Sn", "2c", 0.25, 0.25, 0.8652]], "relaxed_in": "r²SCAN", "before_relaxation": {"source": "a calculated one from the Alexandria database", "space_group": "P4/nmm", "origin_choice": 2, "cell": {"a": 4.913, "c": 12.269}, "sites": [["Ba", "2c", 0.25, 0.25, 0.2512], ["Mg", "2a", 0.75, 0.25, 0], ["Mg", "2c", 0.25, 0.25, 0.6347], ["Sn", "2b", 0.75, 0.25, 0.5], ["Sn", "2c", 0.25, 0.25, 0.8652]]}}, "notes_on_the_results": {"notes": ["The crystal lies 10 meV per atom above another structure of this formula, one from the Materials Project in space group P4/nmm too but with its atoms arranged differently. That structure has a formation energy of −0.578 eV per atom and 29.4 Å³ per atom, and is listed with 20 atoms in its primitive cell. On its own mesh of k-points, that structure's gap is zero in r²SCAN.", "The relaxed crystal is itself among the listed phases.", "No moments survive from a start with parallel spins.", "It has no gap, as the valence and conduction bands overlap, by at least 0.58 eV.", "With spin–orbit coupling it has no gap, as the valence and conduction bands overlap by at least 0.67 eV. Without it there is none, as they overlap by at least 0.58 eV. The two overlaps come from different k-points, so a change in them needn't all be the coupling's."]}, "run_times": {"relaxation_and_ground_state": ["The learned potential PET-MAD, first guess at the structure, which DFT may not use (10 atoms): 10 s on 4 vCPUs (Intel Xeon).", "r²SCAN single point, 4 runs (10 atoms): from 13 s (100 k-points, light settings) to 26 s (294 k-points) on 4 vCPUs (Intel Xeon), summing to 77 s.", "r²SCAN relaxation (10 atoms, 128 k-points, 5 steps): 14 s on 16 vCPUs (Intel Xeon).", "r²SCAN single point with band energies, 2 runs (10 atoms, 144 k-points): 10 s (bands at 102 k-points) and 14 s (bands at 271 k-points) on 16 vCPUs.", "r²SCAN single point with band energies, 2 runs (10 atoms, 144 k-points): 28 s (bands at 32 k-points) and 40 s (bands at 17 k-points) on 4 vCPUs (Intel Xeon).", "r²SCAN single point with density of states (10 atoms, 72 k-points, 576-point k-mesh for the density of states): 42 s on 4 vCPUs (Intel Xeon).", "r²SCAN+SOC single point with density of states (10 atoms, 72 k-points, 576-point k-mesh for the density of states): 20 s on 16 vCPUs (AMD EPYC).", "r²SCAN+SOC single point with band energies (10 atoms, 72 k-points, bands at 13 k-points): 23 s on 16 vCPUs (Intel Xeon).", "Together these used 35 vCPU-minutes."]}}